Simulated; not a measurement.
{"formula": "NdOF", "space_group": "R-3m", "property": "Seebeck coefficient against doping and temperature", "of": {"carriers": "electrons"}, "method": {"name": "Boltzmann equation at a constant relaxation time, on HSE06's bands without spin–orbit coupling, as our own script fitted them to its levels and r²SCAN's", "program": "Our DFT code and BoltzTraP2 26.3.1", "known_error": "In our only tests with gaps over 1 eV in r²SCAN, on three oxides and TiCoSb, whose gaps reach 2.2 eV, it fell short of all 14 measured coefficients, typically by a third. Those tests were with spin–orbit coupling."}, "notes": ["BoltzTraP2 interpolated the bands from 113 k-points that symmetry leaves distinct, and misses further points near the edges by about 1 meV.", "Each mass is that of one parabolic band with as many electrons and the same conductivity or Seebeck coefficient.", "While one sign of carrier conducts, the coefficient depends on how the relaxation time changes with energy, and not on its length. The second set of values has scattering in proportion to the density of states, which in doped crystals missed measurements by more, nearly always falling short, and sometimes had the wrong sign.", "The highest power factor is sought among the dopings of 10¹⁷ to 10²¹ per cm³ that give the coefficient the carriers' own sign, and leave the Fermi level within 0.5 eV of the gap.", "Doping only moves the Fermi level in the static crystal's bands, which is crude at 10²¹ per cm³. Phonon drag and polarons are left out, and whether the crystal can be so doped or so heated isn't calculated.", "The remaining notes are on the crystal's structure and ground state.", "Nd is calculated as trivalent, with its 4f electrons held in the core, so their moment and levels are left out. Its PAW file is pslibrary's, regenerated with an added f projector that was set by agreement with VASP.", "The gap in r²SCAN is usually too narrow, but the 4f levels that are left out, above all Pr's and Tb's, can really lie inside a wide gap, and make the real one narrower still."], "caution": "Some of these results are doubtful; see the notes after them.", "values": {"net_doping_per_cm3": [1e+18, 1e+19, 1e+20, 1e+21], "seebeck_coefficient_microvolt_per_K": {"300 K": [-646, -448, -250, -67], "600 K": [-706, -507, -309, -115], "900 K": [-739, -541, -342, -146]}, "seebeck_coefficient_with_scattering_by_density_of_states_microvolt_per_K": {"300 K": [-640, -442, -244, -61], "600 K": [-696, -498, -299, -103], "900 K": [-725, -527, -328, -128]}, "seebeck_coefficient_by_axis_microvolt_per_K": {"a": {"300 K": [-646, -448, -250, -67], "600 K": [-705, -507, -309, -115], "900 K": [-739, -540, -342, -145]}, "c": {"300 K": [-660, -462, -265, -91], "600 K": [-745, -548, -350, -167], "900 K": [-818, -620, -423, -237]}}, "conductivity_over_relaxation_time_1e18_per_ohm_m_s": {"300 K": [0.024, 0.24, 2.4, 23], "600 K": [0.023, 0.23, 2.3, 21], "900 K": [0.021, 0.21, 2.1, 20]}, "conductivity_over_relaxation_time_by_axis_1e18_per_ohm_m_s": {"a": {"300 K": [0.036, 0.36, 3.6, 34], "600 K": [0.034, 0.34, 3.4, 32], "900 K": [0.032, 0.32, 3.2, 30]}, "c": {"300 K": [0.00018, 0.0018, 0.018, 0.21], "600 K": [0.00021, 0.0021, 0.021, 0.24], "900 K": [0.00025, 0.0025, 0.026, 0.3]}}, "fermi_level_above_the_conduction_band_bottom_eV": {"300 K": [-0.14, -0.08, -0.02, 0.1], "600 K": [-0.32, -0.2, -0.08, 0.09], "900 K": [-0.52, -0.34, -0.16, 0.07]}, "conductivity_mass_in_electron_masses": {"300 K": [1.2, 1.2, 1.2, 1.2], "600 K": [1.2, 1.2, 1.2, 1.3], "900 K": [1.3, 1.3, 1.3, 1.4]}, "seebeck_mass_in_electron_masses": {"300 K": [3.3, 3.3, 3.2, 2.3], "600 K": [2.6, 2.6, 2.5, 2.1], "900 K": [2.2, 2.2, 2.2, 1.9]}, "highest_power_factor_over_relaxation_time_1e10_W_per_m_K2_s": {"300 K": 18, "600 K": 33, "900 K": 44}, "doping_at_that_power_factor_per_cm3": {"300 K": 3e+20, "600 K": 5e+20, "900 K": 7e+20}, "seebeck_coefficient_at_that_power_factor_microvolt_per_K": {"300 K": -168, "600 K": -171, "900 K": -178}, "gap_of_these_bands_eV": 6.03}, "structure": {"cell": {"a": 3.967, "c": 19.748}, "sites": [["Nd", "6c", 0, 0, 0.242], ["O", "6c", 0, 0, 0.1216], ["F", "6c", 0, 0, 0.3698]], "relaxed_in": "r²SCAN", "starting_structure": "a measured one from the Crystallography Open Database"}, "ground_state": {"method": "r²SCAN", "program": "our DFT code", "energy_above_hull_meV_per_atom": 0, "magnetic_order_without_4f_moments": "none"}, "notes_on_the_results": {"notes": ["The bands are r²SCAN's, corrected by a fit to HSE06's own levels at 58 k-points. Near the edges the fit misses a point that is left out of it by about 2 meV, on average.", "The bands have a gap of 6.03 eV, against a gap of 4.96 eV in r²SCAN. The 4f electrons of Nd are held in the core. That leaves out their moments, which would scatter the carriers, and their levels, which may lie in the gap and trap them.", "Within 0.3 eV of their bottom, the conduction bands have minima at a point near k = (0.33, 0.34, 0.07) (2 valleys). Here k is in the reciprocal axes of the conventional cell. Valleys with a barrier of under 15 meV between them count as one.", "These bands leave out spin–orbit coupling, which our DFT code can't give with the PAW files that we made to hold 4f in the core. It would change the coefficient wherever it splits or moves a band's edge. In VASP's r²SCAN, the bands have a gap of 4.91 eV with it, and a gap of 4.93 eV without.", "The values without an axis are for grains of all orientations side by side. It can conduct under 5% as well along c as it does at best, so the coefficient there is of little use."]}, "run_times": {"this_property": ["Our DFT code, r²SCAN single point with band energies, 4 runs (6 atoms, 108 k-points): from 5 s (bands at 10 k-points) to 7 s (bands at 76 k-points) on 4 vCPUs (AMD EPYC), summing to 24 s.", "Gaussian-process model of a hybrid's correction to the bands, 3 runs: 1 to 2 s each on 4 vCPUs (AMD EPYC), summing to 4 s.", "Our DFT code, HSE06 single point with band energies, 2 runs (6 atoms, 64 k-points, light settings): 76 s (bands at 20 k-points) and 94 s (bands at 28 k-points) on 16 vCPUs (AMD EPYC).", "BoltzTraP2, band interpolation and Boltzmann transport (6 atoms, 4 bands, 113 irreducible k-points): 5 s on 4 vCPUs (AMD EPYC).", "BoltzTraP2, band interpolation and search for valleys (6 atoms, 4 bands, 113 irreducible k-points): 2 s on 4 vCPUs (AMD EPYC).", "Together these used 48 vCPU-minutes."]}}